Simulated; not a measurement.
{"formula": "RhAs4", "space_group": "P2_1/c", "property": "electric field gradients and quadrupole couplings", "method": {"name": "r²SCAN", "program": "dft", "known_error": "In our tests on 74 crystals, 83 quadrupole couplings of various elements lay typically 10% from the measured ones, and within 25% four times in five, though small ones can be far off."}, "notes": ["The gradients are for atoms at rest. Vzz is the tensor's principal value of largest size. A coupling is the size of eQVzz/h, for the isotope's tabulated quadrupole moment Q (Stone, IAEA, INDC(NDS)-0833, 2021). A site's number counts its element's sites in the structure's order."], "caution": "Some of these results are doubtful; see the notes after them.", "values": {"sites": {"Rh": {"Vzz_1e21_V_per_m2": -4.55, "asymmetry": 0.61}, "As1": {"Vzz_1e21_V_per_m2": -15.5, "asymmetry": 0.58, "Vzz_axis": "at 87° to its shortest bond (to As)", "isotope": "75As", "quadrupole_coupling_size_MHz": 117, "highest_NQR_line_MHz": 61.5}, "As2": {"Vzz_1e21_V_per_m2": -6.42, "asymmetry": 0.16, "Vzz_axis": "at 45° to its shortest bond (to As)", "isotope": "75As", "quadrupole_coupling_size_MHz": 48.3, "highest_NQR_line_MHz": 24.2}}}, "structure": {"cell": {"a": 5.185, "b": 5.152, "c": 7.28, "beta": 101.13}, "sites": [["Rh", "2a", 0, 0, 0], ["As", "4e", 0.2093, 0.1843, 0.7474], ["As", "4e", 0.3666, 0.6681, 0.073]], "relaxed_in": "r²SCAN", "starting_structure": "a calculated one from the Alexandria database"}, "ground_state": {"method": "r²SCAN", "program": "dft", "energy_above_hull_meV_per_atom": 108, "magnetic_order": "none"}, "notes_on_the_results": {"notes": ["By Löwdin's projections, As1's p orbital along the axis of Vzz holds 1.30 electrons, and the two across it 1.02 each on average; As2's p orbital along the axis of Vzz holds 1.16 electrons, and the two across it 1.04 each on average. These counts move charge from anions to cations, so they compare only between sites with like neighbours, and to about 0.03 electron. In our tests such counts followed large changes of a gradient, but not always those of about 10%.", "At Rh, a coarser mesh of k-points may change the gradient by up to a quarter, or by 0.04 × 10²¹ V/m² where it is small."]}, "run_times": {"this_property": ["r²SCAN single point with electric field gradients, 2 runs (10 atoms): 29 s (980 k-points) and 69 s (2,106 k-points) on 16 vCPUs (Intel Xeon).", "r²SCAN single point (10 atoms, 480 k-points): 18 s on 16 vCPUs (Intel Xeon).", "Together these used 31 vCPU-minutes."]}}